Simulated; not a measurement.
{"formula": "Ga2SbAs", "space_group": "I-42d", "property": "lattice thermal conductivity", "of": {"temperature_K": 600}, "method": {"name": "the phonons' Boltzmann equation with three-phonon, four-phonon and isotope scattering, and wave-like tunnelling between branches, on forces from r²SCAN+rVV10", "program": "The DFT code, phono3py 4.13 and FourPhonon 1.3, with our own scripts for the force constants", "known_error": "In our test of r²SCAN near 300 K on 44 crystals that are bonded in three dimensions, it lay typically 13% above single crystals' measured values and 50% above polycrystals', and one in ten was off by a factor of 2."}, "notes": ["Sb and As are ordered here on sites with like surroundings, over which a real sample may mix them at random. The conductivity is the ordered model's. Scattering by disorder is left out, so the disordered alloy's may be several times lower, above all where it mixes unlike masses.", "The conductivity is a mean over directions, for the perfect lattice as it is at 0 K, whether or not that survives to this temperature.", "The force constants were fitted to the forces in 140 randomly displaced supercells, with Born charges found by perturbation theory with r²SCAN.", "The strongest bonds set the cubic forces' share, which says little of a loosely held atom.", "The carriers' medians are weighted by the heat that each mode carries, and that of the free path needn't be the product of the other two. These medians follow whichever modes still carry the heat, so more scattering can raise them.", "Branches are counted from the lowest at each wavevector.", "The phonons' mesh has 1,210 wavevectors, and a listed mode's share of the heat is that of all its equivalent wavevectors together. The modes nearest Γ also stand for the longer waves that the mesh misses, so their shares, and those of the lowest frequencies, depend on the mesh. The four-phonon rates are sampled at random, so the lifetime and share of a mode that is scattered mostly that way can be far off.", "Tunnelling between branches is in the conductivity, and is left out of the shares of the heat and of the medians. Tunnelling isn't calculated again for any figure in grains, with one isotope or without four-phonon scattering.", "The grains' walls are taken to scatter every phonon.", "Wavevectors q are in the reciprocal axes of the conventional cell.", "The values leave out spin–orbit coupling.", "The remaining notes are on the crystal's structure and ground state.", "Without spin–orbit coupling, a narrow gap in r²SCAN+rVV10 of a compound of Sb, Te, Hg or Tl can be too wide as well as too narrow.", "With spin–orbit coupling a gap in r²SCAN+rVV10 is usually too narrow, so it needn't be nearer the real one than the gap without."], "structure": {"cell": {"a": 5.88, "c": 11.717}, "sites": [["Ga", "8d", 0.2749, 0.25, 0.125], ["Sb", "4a", 0, 0, 0], ["As", "4b", 0, 0, 0.5]], "relaxed_in": "r²SCAN+rVV10", "starting_structure": "a calculated one from the Alexandria database"}, "values": {"conductivity_W_per_m_K": 9.8, "conductivity_by_axis_W_per_m_K": {"a": 10, "b": 10, "c": 9.0}, "isotopically_pure_conductivity_W_per_m_K": 9.8, "conductivity_in_100_nm_grains_W_per_m_K": 5.1, "lattice_thermal_diffusivity_mm2_per_s": 6.1, "isochoric_heat_capacity_MJ_per_m3_K": 1.61, "heat_carriers": {"median_free_path_nm": 84, "median_speed_km_per_s": 2.4, "median_lifetime_ps": 33, "percent_of_heat_capacity_that_carries_half_the_heat": 1.2}, "frequency_below_which_heat_is_carried_cm-1": {"50%": 45, "90%": 109}, "percent_of_heat_by_frequency_cm-1": {"0 to 20": 11, "20 to 40": 30, "40 to 60": 26, "60 to 80": 12, "80 to 100": 7, "100 to 120": 6, "120 to 140": 3, "over 140": 4}, "percent_of_heat_by_branch": {"1": 27, "2": 23, "3": 21, "4": 2, "5": 3, "6": 4, "7 to 24": 19}, "modes_that_carry_the_most_heat": [{"branch": 3, "at": "q = (1/11, 0, 0)", "equivalent_wavevectors": 4, "frequency_cm-1": 22, "speed_km_per_s": 4.3, "lifetime_ps": 210, "percent_of_heat": 4.8}, {"branch": 1, "at": "q = (1/11, 0, 1/5)", "equivalent_wavevectors": 8, "frequency_cm-1": 17, "speed_km_per_s": 2.1, "lifetime_ps": 300, "percent_of_heat": 3.1}, {"branch": 3, "at": "q = (1/11, 0, 1/5)", "equivalent_wavevectors": 8, "frequency_cm-1": 36, "speed_km_per_s": 4.5, "lifetime_ps": 56, "percent_of_heat": 2.6}, {"branch": 1, "at": "q = (1/11, 0, 0)", "equivalent_wavevectors": 4, "frequency_cm-1": 15, "speed_km_per_s": 2.9, "lifetime_ps": 250, "percent_of_heat": 2.6}, {"branch": 2, "at": "q = (1/11, 0, 0)", "equivalent_wavevectors": 4, "frequency_cm-1": 15, "speed_km_per_s": 2.9, "lifetime_ps": 220, "percent_of_heat": 2.3}, {"branch": 2, "at": "q = (1/11, 0, 1/5)", "equivalent_wavevectors": 8, "frequency_cm-1": 23, "speed_km_per_s": 2.9, "lifetime_ps": 100, "percent_of_heat": 1.9}, {"branch": 3, "at": "q = (0, 0, 1/5)", "equivalent_wavevectors": 2, "frequency_cm-1": 24, "speed_km_per_s": 4.2, "lifetime_ps": 150, "percent_of_heat": 1.9}, {"branch": 1, "at": "q = (2/11, 1/11, 1/5)", "equivalent_wavevectors": 16, "frequency_cm-1": 30, "speed_km_per_s": 2.4, "lifetime_ps": 91, "percent_of_heat": 1.7}], "heat_capacity_weighted_anharmonic_linewidth_percent_of_frequency": 1.2, "cubic_forces_at_classical_thermal_displacements_percent_of_harmonic": 24, "four_phonon_percent_of_heat_carrying_phonons_scattering": 17, "tunnelling_percent_of_conductivity": 2}, "ground_state": {"method": "r²SCAN+rVV10", "program": "dft", "energy_above_hull_meV_per_atom": 17, "magnetic_order": "none"}, "notes_on_the_results": {"notes": ["The conductivity would be 23% higher without four-phonon scattering, and unchanged in the relaxation-time approximation.", "Our own correction for the longest sound waves, which phono3py's mesh samples poorly, gives 11% of the conductivity.", "A separate calculation of its harmonic spectrum, by frozen waves, found no imaginary mode at its own wavevectors."]}, "run_times": {"this_property": ["Drawing of randomly displaced supercells: 1 s on 4 vCPUs (Intel Xeon).", "r²SCAN+rVV10 single point, 116 runs: from 5 s (32 atoms, 9 k-points) to 18 s (40 atoms, 12 k-points) on 16 vCPUs (AMD EPYC), summing to 21 min.", "r²SCAN+rVV10 single point, 28 runs (24 atoms): from 15 s (9 k-points) to 26 s (12 k-points) on 4 vCPUs (AMD EPYC), summing to 9.4 min.", "r²SCAN DFPT permittivity and Born charges with their ground state (8 atoms, 200 k-points, further k-points of its own for the field's response): 61 s on 16 vCPUs (AMD EPYC).", "phono3py and FourPhonon, phonon Boltzmann transport with three-phonon scattering and randomly sampled four-phonon processes, after a fit of force constants to given forces (8 atoms, 1,210 three-phonon q-points): 3.8 min on 16 vCPUs (AMD EPYC).", "Together these used 7.6 vCPU-hours."]}}